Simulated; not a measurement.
{"formula": "Sr2RhSi", "space_group": "R3m", "property": "Bader charges", "method": {"name": "r²SCAN+rVV10, with Bader's analysis of the density", "program": "our DFT code", "known_error": "In our tests on over 100 crystals, our DFT code's and VASP's mean charges of an element differed by 0.01 e in the median, and by about 0.3 e at most, in perchlorates, where our DFT code's match a calculation with all the electrons."}, "notes": ["Sites are numbered by element in the order of the structure's list, and are given only where an element's atoms differ by 0.05 e or more.", "A Bader charge is not an oxidation state: in a salt it's usually smaller, and in an alloy it also counts how the atoms share the space.", "Our own script averages the atoms' charges, and gives any maximum of the density on a bond between two like atoms of a non-metal or metalloid to those atoms.", "Electrons between the atoms, as in an electride, count as an atom's unless the density has a maximum there."], "structure": {"cell": {"a": 4.162, "c": 24.931}, "sites": [["Sr", "3a", 0, 0, 0], ["Sr", "3a", 0, 0, 0.1717], ["Rh", "3a", 0, 0, 0.4191], ["Si", "3a", 0, 0, 0.7525]], "relaxed_in": "r²SCAN+rVV10", "starting_structure": "a calculated one from the Alexandria database"}, "values": {"mean_charges_e": {"Sr": 0.91, "Rh": -1.58, "Si": -0.25}, "charges_of_unlike_sites_e": {"Sr1": 0.88, "Sr2": 0.95}, "mean_basin_volumes_Å3": {"Sr": 35.9, "Rh": 30.2, "Si": 22.7}}, "ground_state": {"method": "r²SCAN+rVV10", "program": "our DFT code", "energy_above_hull_meV_per_atom": 54, "magnetic_order": "none"}, "run_times": {"this_property": ["Our DFT code, r²SCAN+rVV10 single point with Bader charges (4 atoms, 2,048 k-points): 33 s on 4 vCPUs (AMD EPYC)."]}}